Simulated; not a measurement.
{"property": "adsorption energy", "adsorbate": "HfCl4", "adsorbate_name": "hafnium tetrachloride", "adsorbate_formula": "Cl4Hf", "surface": "bare Mo(110)", "series": ["Adsorption of compounds of Hf on bare Mo(110), changing the ligands", "Adsorption of the compounds MCl4 on bare Mo(110), changing the central atom M", "Adsorption of HfCl4 on the close-packed faces of bare metals, changing the metal", "Adsorption of HfCl4 on the metals, nitrides and oxides that meet in selective deposition, changing the surface"], "definition": "The energy of the slab with one adsorbate, less those of the relaxed clean slab and the free adsorbate, so that a negative one means binding. It has no zero-point, thermal or spin–orbit term.", "method": "Plane-wave PAW DFT, with a dipole correction and Gaussian smearing of 0.2 eV, extrapolated to none. r²SCAN+rVV10 relaxed the slabs at a cutoff of 570 eV with a Γ-centred 3×3 mesh. rev-vdW-DF2 and vdW-DF2 each relaxed the lowest structure and its references again, with no search of its own (so a looser form may be lower in it) and with the slab scaled to its own lattice, at 510 eV (570 for vdW-DF2). The free adsorbate is in a box, at Γ with 0.01 eV of smearing. The DFT code's cutoffs are the middle of a smooth edge, and its single points have its search for lower electronic states. The slab's runs have no spin.", "slab": "The slab was cut from the bulk crystal, with 4 atomic layers. The lowest 2 are held at the bulk's places. Its cell has 64 Mo, and one adsorbate on one side, which is 0.89 per nm².", "search": "The learned potential PET-MAD with D3 and another learned potential proposed poses from 208 starts and 72 further moves. DFT took a few steps in 10 trials, and went on to relax 5. The search was for the whole molecule, and didn't look for its reactions, whose products may lie much lower. Starts were put in contact, so a barrier may lie between the gas and a structure here.", "known_errors": "Against 16 measured energies of NH₃ and small organic molecules on Cu, Ag, Au and Pt, r²SCAN+rVV10 failed our check. It missed them by 0.22 eV on average (31% of their mean), always binding too strongly, and changes between like cases by 0.22 eV (42%). The other methods' errors in the energies were 11% in rev-vdW-DF2, 34% in vdW-DF2 and 55% in RPBE (4 cases). None of those adsorbates had Cl or Hf. Against the RPA on its own structures, on Cu, Ru, Mo and TiN, r²SCAN+rVV10 bound molecules more strongly by 0.42 eV on average (44%, in 38 cases), and atoms and radicals by 0.45 eV (12%, in 17). rev-vdW-DF2 did so by 21% and 13%. In 70 random cases, two searches that were at least as thorough as this one differed by over 0.05 eV in five (by up to 1.2 eV, or about 50%), and in a sixth only one of them found a minimum with the molecule whole. So a lower structure is missed in a few per cent or more. In 25 cases, 1.3 to 2 times the area moved the energy by 0.02 eV on average (1%), and 0.19 at most. On ten metallic faces two more held layers moved CO's and O's energies by 0.06 eV on average (2%), and by 0.13 at most.", "adsorption_energy_eV": {"r²SCAN+rVV10": -3.23, "rev-vdW-DF2": -2.89, "vdW-DF2": -1.64}, "agreement": "The 3 functionals agree on the sign. They span 1.59 eV, or 49% of r²SCAN+rVV10's value.", "log10_of_the_desorption_rate_per_s": {"about": "Only an estimate, which takes the binding energy for the barrier. Its prefactor of 1e16 per second is assumed, and could be off by two or three powers of ten. Each 0.1 eV of error in the energy is about another, and r²SCAN+rVV10 mostly binds too strongly, so the true rate is probably higher, and may lie outside the range. A reaction may come first.", "150 °C": {"r²SCAN+rVV10": -22, "range_over_the_functionals": [-22, -4]}, "300 °C": {"r²SCAN+rVV10": -12, "range_over_the_functionals": [-12, 2]}}, "in_r²SCAN+rVV10": {"geometry": {"about": "A bond here is a distance within 0.4 Å of the sum of two covalent radii, or 0.3 Å with H.", "binding": "Its Hf is bonded to 4 Mo of the surface; 3 of its Cl are each bonded to 1 Mo of the surface; 1 of its Cl is bonded to 2 Mo of the surface.", "bonds_to_the_surface": {"adsorbate Hf (which had bonds to 4 Cl) to surface Mo": {"ang": [2.73, 2.81, 3.04, 3.1], "bond_index_ICOBI": [0.65, 0.59, 0.32, 0.31]}, "adsorbate Cl (which had bonds to 1 Hf) to surface Mo": {"ang": [2.55, 2.57, 2.58, 2.61, 2.72], "bond_index_ICOBI": [0.29, 0.25, 0.29, 0.28, 0.2]}}, "height_of_its_lowest_Cl_over_the_outermost_Mo_ang": 2.15, "its_most_changed_bonds_free_and_adsorbed_ang": {"Hf–Cl": [[2.3, 2.691], [2.3, 2.487], [2.3, 2.486], [2.3, 2.467]]}, "largest_move_in_the_slab_but_for_H_ang": {"Mo": 0.17}, "shortest_distance_to_its_periodic_images_ang": 7.08}, "parts_of_the_energy_eV": {"straining_the_slab": 0.29, "straining_the_adsorbate": 3.37, "joining_the_two_in_those_shapes": -6.89}, "rVV10's_term_within_the_whole_eV": -0.8, "bader_charges_e": {"net_on_the_adsorbate's_atoms": -1.01, "at_its_closest_bonds_before_and_after": {"adsorbate Hf (which had bonds to 4 Cl)": [2.39, 1.71], "adsorbate Cl (which had bonds to 1 Hf)": [-0.6, -0.66], "surface Mo": [-0.06, -0.01]}}, "dipole_of_the_free_adsorbate_debye": 0.01, "work_function_clean_and_covered_eV": [4.74, 4.31], "d_band_centre_of_the_clean_site_from_the_fermi_level_eV": {"Mo": -0.22}, "vibrations": {"about": "Harmonic and unscaled. The slab is fixed but for atoms bonded to the adsorbate (unless 6.5 or more times as heavy as their partner), so some modes are partly the slab's. The zero-point change is with all of it fixed. The adsorbed list has only modes with over 12% of their kinetic energy on the adsorbate, so it may lack the Hf–Mo stretching against the surface, in which mostly the slab's lighter atom moves. Modes against the surface are rough, and those under 100 cm⁻¹ aren't listed.", "free_per_cm": [398, 396, 396, 383, 103, 103, 103, 103, 103], "adsorbed_per_cm": [284, 278, 268, 250, 226, 210, 200, 186, 183, 178, 167, 163, 160, 157, 156, 150, 149, 145, 135, 127, 120, 118], "change_of_zero_point_energy_on_adsorption_eV": 0.01}, "other_relaxed_structures": [{"binding": "Its Hf is bonded to 1 Mo of the surface; 2 of its Cl are each bonded to 1 Mo of the surface; 2 of its Cl are each bonded to 2 Mo of the surface.", "closest_bonds": ["adsorbate Hf (which had bonds to 4 Cl) to surface Mo, 2.52 Å", "adsorbate Cl (which had bonds to 1 Hf) to surface Mo, 2.61 Å"], "energy_from_the_same_zero_eV": -3.18}, {"binding": "Its Hf is bonded to 4 Mo of the surface; 2 of its Cl are each bonded to 1 Mo of the surface; 2 of its Cl are each bonded to 2 Mo of the surface.", "closest_bonds": ["adsorbate Hf (which had bonds to 4 Cl) to surface Mo, 2.70 Å", "adsorbate Hf (which had bonds to 4 Cl) to surface Mo, 2.70 Å"], "energy_from_the_same_zero_eV": -3.1}, {"binding": "It is split into Cl3Hf (bonded to the surface's Mo) and Cl (bonded to the surface's Mo). Within the adsorbate 1 Hf–Cl bond opened.", "energy_from_the_same_zero_eV": -2.92}], "structure": {"about": "In Å, from the slab's nearest atom, with z along the outward normal.", "cell_ang": [[10.891, 0.0, 0.0], [-3.63, 10.268, 0.0], [0.0, 0.0, 28.0]], "adsorbate": ["Hf -0.92 -1.51 2.19", "Cl 0.48 0.53 2.45", "Cl -2.04 -3.95 2.10", "Cl 1.14 -2.85 2.55", "Cl -2.95 -0.20 2.68"], "nearest_atoms_of_the_slab": ["Mo 0.00 0.00 0.00", "Mo -1.87 -2.64 -0.10", "Mo 0.90 -2.58 0.00", "Mo -2.71 -0.09 0.08", "Mo -0.88 -5.20 -0.02", "Mo -3.66 -5.15 -0.09", "Mo 2.75 -0.04 -0.07", "Mo 1.81 2.55 -0.11", "Mo -0.96 2.57 -0.06", "Mo 1.82 -5.17 -0.07", "Mo 3.62 -2.61 -0.07", "Mo -4.62 -2.57 -0.08", "Mo -5.46 -0.02 -0.07"]}}, "as_the_other_functionals_relaxed_it": {"rev-vdW-DF2": {"lattice_longer_by_percent": 0.1, "bond_from_its_Hf_to_Mo_ang": 2.73}, "vdW-DF2": {"lattice_longer_by_percent": 2.7, "binding": "Its Hf is bonded to 4 Mo of the surface; 4 of its Cl are each bonded to 1 Mo of the surface.", "bond_from_its_Hf_to_Mo_ang": 2.88}}, "orbital_levels_from_the_vacuum_eV": {"about": "An empty level within 1.2 eV of the vacuum is left out.", "r²SCAN+rVV10": {"free_adsorbate": {"highest_filled": -8.66, "lowest_empty": -2.77}}}, "runs_below": "They are those on the slab with its adsorbate, and any that ran out of memory. The references' had like inputs, and are left out with their warnings. The first steps were stopped after six on purpose, which the DFT code can call a failure.", "run_times": ["relaxations with a learned potential, and not DFT, 2 runs (69 atoms): 3 to 25 s each on one shared H100.", "anneals by molecular dynamics, and relaxations with a learned potential, and not DFT (69 atoms): 23 s on one shared H100.", "search for poses with the learned potential PET-MAD-S 1.6.0 and D3 (69 atoms): 451 s on 16 vCPUs (AMD EPYC).", "r²SCAN+rVV10 first steps from several poses in the DFT code, 3 runs (69 atoms): 626 to 1,030 s each on 8 vCPUs (AMD EPYC).", "r²SCAN+rVV10 relaxation, 2 runs (69 atoms): 168 to 281 s each on 8 vCPUs (AMD EPYC).", "r²SCAN+rVV10 forces at displaced structures, for vibrations, in the DFT code (69 atoms): 6,141 s on 8 vCPUs (AMD EPYC).", "run in the DFT code that needed more memory, 2 runs: 310 to 360 s each on 8 vCPUs (AMD EPYC).", "r²SCAN+rVV10 single point (69 atoms): 231 s on 16 vCPUs (AMD EPYC).", "r²SCAN+rVV10 single point, 3 runs (69 atoms): 260 to 280 s each on 8 vCPUs (AMD EPYC).", "rev-vdW-DF2 relaxation (69 atoms): 182 s on 8 vCPUs (AMD EPYC).", "rev-vdW-DF2 single point (69 atoms): 105 s on 8 vCPUs (AMD EPYC).", "vdW-DF2 relaxation (69 atoms): 443 s on 8 vCPUs (AMD EPYC).", "vdW-DF2 single point (69 atoms): 65 s on 16 vCPUs (AMD EPYC)."]}